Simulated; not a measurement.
{"formula": "PdSe2", "space_group": "Pbca", "property": "relaxed structure and ground state", "method": {"name": "AM05", "program": "VASP 6.6.1", "in_general": "The crystal is relaxed with density functional theory in VASP, a plane-wave PAW code, using AM05, a GGA functional, with spin. DFT starts from a learned potential's guess (PET-MAD or PET-OMat) where that lies near the starting structure, and from the starting structure too where the guess goes far. A few collinear magnetic orders are tried wherever a moment survives, and the relaxation keeps the starting symmetry unless such an order lowers it. All this is at 0 K, for perfectly ordered crystals, without zero-point energy, spin–orbit coupling, a Hubbard U or long-range dispersion forces. VASP gives the energies, forces and stresses, and our own optimiser moves the atoms and the cell, with the stress corrected for the finite cutoff."}, "structure": {"cell": {"a": 5.72, "b": 5.861, "c": 8.058}, "sites": [["Pd", "4a", 0, 0, 0], ["Se", "8c", 0.1125, 0.1201, 0.41]], "relaxed_in": "AM05", "starting_structure": "a measured one from the Crystallography Open Database", "before_relaxation": {"space_group": "Pbca", "cell": {"a": 5.72, "b": 5.8, "c": 7.67}, "sites": [["Pd", "4a", 0, 0, 0], ["Se", "8c", 0.11, 0.12, 0.41]]}}, "values": {"volume_Å3_per_atom": 22.51, "density_g_per_cm3": 6.5, "formation_energy_eV_per_atom": -0.284, "band_gap_eV": 0.2, "least_direct_gap_eV": 0.75, "magnetic_order": "none"}, "measured": ["Measured at an unlisted temperature: a = 5.720 Å, b = 5.800 Å and c = 7.670 Å (Naturwissenschaften 44, 229, 1957; COD 1539273). The relaxed volume is 6.2% larger. In the measured cell, the relaxed fractional coordinates put every atom within 0.02 Å of its measured place."], "notes_on_the_results": {"notes": ["Relaxed PdSe₂: space group Pbca, 12 atoms in the primitive cell, 22.51 Å³ per atom, 6.50 g/cm³", "Neighbours: Pd has 6 Se (2 at 2.43, 2 at 2.44 and 2 at 3.44 Å) [PdSe₄ square, angles 86 to 94°; 2 more Se at 3.65 Å]. Se has 1 Se at 2.40 Å and 3 Pd (1 at 2.43, 1 at 2.44 and 1 at 3.44 Å).", "The strongest bonds, judged by their lengths, form layers, and the shortest contact between those is Pd–Se at 3.44 Å.", "Formation energy: −0.284 eV per atom, from fcc Pd (space group Fm-3m) and trigonal Se (space group P3_121).", "Magnetism: no moments survive from a start with parallel spins.", "Band gap (AM05): 0.20 eV, indirect, from Γ to a point near k = (0.34, 0.43, 0.03). The least direct gap is 0.75 eV, at a point near k = (0.29, 0, 0). Here k is in the reciprocal axes of the conventional cell."]}, "run_times": {"this_calculation": ["VASP, AM05 single point, 2 runs (12 atoms): 75 s (24 k-points, spin-polarised, light settings) and 1.7 min (128 k-points) on 16 vCPUs (AMD EPYC).", "The learned potential PET-OMat, finite-difference Hessian to precondition DFT's relaxation, 2 runs (12 atoms): 10 to 11 s each on 4 vCPUs (AMD EPYC).", "VASP, AM05 relaxation, 2 runs (12 atoms): 3.2 min (72 k-points, 3 steps) and 4.8 min (36 k-points, 6 steps) on 16 vCPUs (Intel Xeon).", "VASP, AM05 single point with band energies (12 atoms, 72 k-points, bands at 166 k-points): 5.3 min on 16 vCPUs (AMD EPYC).", "Together these used 4.4 vCPU-hours."]}}